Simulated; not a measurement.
{"formula": "Li5CoN2Br", "space_group": "P4/mmm", "property": "effective masses", "method": {"name": "r²SCAN without spin–orbit coupling or phonons, as the bare bands' conductivity masses, averaged over each edge's carriers at 300 K", "program": "The DFT code and BoltzTraP2 26.3.1", "known_error": "We have no test on magnets or on bands as narrow as its holes', whose masses depend strongly on the functional, and whose real carriers often hop as small polarons."}, "notes": ["A carrier's mass is the harmonic mean over directions.", "The distance to the next band is the least at one k-point, among the states within 0.1 eV of the edge.", "The moments are held in their order, which a real crystal may have lost at 300 K. Another order, even of nearly the same energy, can halve or double a heavy mass.", "The remaining notes are on the crystal's structure and ground state.", "r²SCAN can choose the wrong magnetic order, or give one to a crystal that really has none.", "r²SCAN puts the magnetic metals Cr, Fe and Co too low in energy beside many of their compounds, so this crystal's energy above the hull may be too high."], "caution": "Some of these results are doubtful; see the notes after them.", "structure": {"cell": {"a": 4.071, "c": 7.641}, "sites": [["Li", "1a", 0, 0, 0], ["Li", "4i", 0, 0.5, 0.2598], ["Co", "1b", 0, 0, 0.5], ["N", "2g", 0, 0, 0.2685], ["Br", "1c", 0.5, 0.5, 0]], "relaxed_in": "r²SCAN", "starting_structure": "a calculated one from the Alexandria database"}, "values": {"electron_mass_mₑ": 2.3, "electron_masses_by_direction_mₑ": {"in the ab plane": 2.0, "along c": 2.9}, "electron_density_of_states_mass_mₑ": 1.9, "effective_density_of_conduction_states_at_300_K_per_cm3": 6.5e+19, "distance_to_the_next_conduction_band_of_its_spin_eV": 1.11, "hole_mass_mₑ": 3.1, "hole_masses_by_direction_mₑ": {"in the ab plane": 2.5, "along c": 5.3}, "hole_density_of_states_mass_mₑ": 5.4, "effective_density_of_valence_states_at_300_K_per_cm3": 3.1e+20, "distance_to_the_next_valence_band_of_its_spin_eV": 0.0}, "ground_state": {"method": "r²SCAN", "program": "dft", "energy_above_hull_meV_per_atom": 6, "magnetic_order": "antiferromagnetic"}, "notes_on_the_results": {"notes": ["The gap of these bands, 1.06 eV, is well under HSE06's, 2.56, but HSE06 can overstate the gaps of such compounds, so either may be the nearer.", "The magnetic cell is twice as large as the crystal's primitive cell. That folds the bands, so the next band can be the same one, brought from another wavevector.", "The remaining notes are on the crystal's structure and ground state.", "Without a U, the gap in r²SCAN of a compound with moments on an open d shell can be several times too narrow."]}, "run_times": {"this_property": ["r²SCAN single point with band energies, 5 runs (18 atoms, 200 k-points, spin-polarised): from 12 s (bands at 27 k-points) to 52 s (bands at 320 k-points) on 16 vCPUs (Intel Xeon), summing to 2.5 min.", "BoltzTraP2, band interpolation and Boltzmann transport (18 atoms, 8 bands, 399 irreducible k-points): 5 s on 4 vCPUs (AMD EPYC).", "Together these used 40 vCPU-minutes."]}}